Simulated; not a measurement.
{"formula": "BaCoSbO5", "space_group": "C2/c", "property": "magnetic ordering temperature, exchange couplings and magnons", "method": {"name": "r²SCAN+U (U = 2.3 eV on Co) fit to collinear orders' energies, with a classical Monte Carlo", "program": "The DFT code and UppASD 6.0.2", "known_error": "On oxides and fluorides with a U it was mostly too low, and came within a quarter of the measured ordering temperature for 7 of 9 in our first test but only 1 of 11 in a second, where it gave 0.1 to 2 times the measured one, and it was far too high for a ferromagnetic iodide."}, "notes": ["The couplings are from the energies of collinear orders, with the relaxed crystal held. 19 runs were made, in cells of up to 32 atoms. The k-meshes have 24 to 45 points.", "The magnons are from linear spin-wave theory without anisotropy.", "The Curie–Weiss temperature is much rougher than an ordering temperature, and can have the wrong sign where couplings compete.", "A coupling's neighbours are the number of such pairs that an atom of its first site has, on average.", "With the same couplings, quantum spins S would have mean-field and Curie–Weiss temperatures (S + 1)/S times as large as these classical ones.", "With a U the couplings and magnons may still be too strong. Classical spins order too low, which can hide that in the temperature.", "The values leave out spin–orbit coupling.", "The remaining notes are on the crystal's structure and ground state.", "In our tests on oxides, the gap in r²SCAN with a U missed measured ones by 0.5 eV on average, and was about as often too wide as too narrow.", "r²SCAN+U can choose the wrong magnetic order, or give one to a crystal that really has none."], "structure": {"cell": {"a": 6.879, "b": 9.625, "c": 7.419, "beta": 111.55}, "sites": [["Ba", "4e", 0, 0.3358, 0.25], ["Co", "4e", 0, 0.6866, 0.25], ["Sb", "4a", 0, 0, 0], ["O", "4e", 0, 0.0643, 0.25], ["O", "8f", 0.088, 0.1909, 0.5964], ["O", "8f", 0.1975, 0.4331, 0.9192]], "relaxed_in": "r²SCAN+U (U = 2.3 eV on Co)", "starting_structure": "a calculated one from the Alexandria database"}, "values": {"neel_temperature_K": 36, "mean_field_temperature_K": 56, "curie_weiss_temperature_K": -66, "model_keeps_the_order": true, "magnon_bandwidth_meV": 8.0, "fastest_magnon_speed_km_per_s": 5.6, "slowest_magnon_speed_km_per_s": 1.9, "mean_spins_with_what_they_induce_μB": {"Co": 4.0}, "chief_couplings": [{"pair": "Co–Co", "distance_Å": 4.21, "neighbours": 2, "spins": "opposed", "J_meV": 0.1}, {"pair": "Co–Co", "distance_Å": 5.16, "neighbours": 2, "spins": "parallel", "J_meV": 0.08}, {"pair": "Co–Co", "distance_Å": 5.92, "neighbours": 4, "spins": "opposed", "J_meV": -3.51}, {"pair": "Co–Co", "distance_Å": 6.04, "neighbours": 2, "spins": "opposed", "J_meV": -0.25}, {"pair": "Co–Co", "distance_Å": 6.88, "neighbours": 2, "spins": "parallel", "J_meV": -0.34}, {"pair": "Co–Co", "distance_Å": 7.08, "neighbours": 2, "spins": "parallel", "J_meV": -0.06}, {"pair": "Co–Co", "distance_Å": 7.42, "neighbours": 2, "spins": "parallel", "J_meV": -0.17}, {"pair": "Co–Co", "distance_Å": 8.05, "neighbours": 2, "spins": "parallel", "J_meV": -0.13}, {"pair": "Co–Co", "distance_Å": 8.44, "neighbours": 4, "spins": "opposed", "J_meV": -0.34}]}, "ground_state": {"method": "r²SCAN+U", "program": "dft", "energy_above_hull_meV_per_atom": 75, "magnetic_order": "antiferromagnetic"}, "notes_on_the_results": {"notes": ["They are fitted to E = −Σ J e·e over pairs of unit vectors, so a positive J favours parallel spins. There are 9 couplings, out to 8.4 Å, which take in those of longer bonds. The fit has no separate term for one bond within that reach. The fit misses the energies by 0.01 meV per spin, where those energies span 16 meV per spin.", "All of one atom's couplings add up to: Co +14.5 meV. In such a sum each counts as positive where it favours this order. In the model, parallel spins lie 16 meV per spin above this order, with the structure held.", "In the model this order is stable against every small turn, so no spiral, canting or other order lies lower."]}, "run_times": {"this_property": ["r²SCAN+U single point, 17 runs (32 atoms, 24 k-points, spin-polarised): 11 to 34 s each on 16 vCPUs (AMD EPYC), summing to 5.8 min.", "r²SCAN+U single point, 2 runs (16 atoms, 45 k-points, spin-polarised): 25 to 52 s each on 4 vCPUs (AMD EPYC).", "UppASD, classical Heisenberg Monte Carlo temperature scan with the model's ground state and spin waves (4 spins and 44 couplings per cell, supercells of some thousands of spins): 23 s on 16 vCPUs (AMD EPYC).", "Together these used 1.7 vCPU-hours."]}}